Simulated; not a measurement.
{"film": "ZrSi2", "face": "ZrSi₂(021)", "precursor": "ZrCl4", "co_reactants": ["Si2H6"], "about": "A calculated cycle of thermal atomic layer deposition (ALD), in growth on one face of the film itself, so it says nothing of nucleation on another material. Its values are calculated, and use a measurement only where they say so. The precursor and the process may never have been tried, and volatility wasn't calculated. * marks an adsorbed species, (g) a gas and (s) a solid. Formulas show which atoms are joined, and no multiple bonds.", "caveat": "In rev-vdW-DF2's tests of this slab with Cl, CO and an adatom, a finer k-mesh than the energies' moved an energy of adsorption by up to 0.02 eV (1.3%), a wider cell (where the site was the same) by 0.03 eV (2.3%), and more held layers by 0.10 eV (7.1%), where the percentages are of those energies' mean size. By rev-vdW-DF2's static energies this ending would take up more Si even at the film's Si-poor limit, so a lone fragment here binds to a face that would probably be partly covered.", "series": ["Thermal ALD on ZrSi₂(021) with Si2H6, in which the metal's precursor changes", "Thermal ALD on ZrSi₂(021) from ZrCl4, in which the co-reactant changes", "Thermal ALD from ZrCl4 and Si2H6, in which the film or its face changes"], "conditions": "ZrCl4 at 10 Pa for 2 s, then Si2H6 at 100 Pa for 10 s, each followed by 5 s in vacuum.", "method": {"slab": "The slab was cut from the crystal at rev-vdW-DF2's lattice (a = 3.698, b = 14.789, c = 3.674 Å), and is 8.9 Å thick, with its lowest 56% of atoms held and Si outermost. In rev-vdW-DF2 it had the lowest surface energy, by only 2.8%, of 36 endings of 9 low-index faces that aren't polar, each in its smallest cell, at chemical potentials midway between those of the film's equilibria with its two neighbouring solids.", "dft": "Plane-wave PAW DFT in our DFT code. Each adsorbed fragment and each step was calculated alone on a slab about 11 to 14 Å wide. Learned potentials proposed poses and paths, and rev-vdW-DF2 gave the structures and the adsorbates' harmonic vibrations. r²SCAN+rVV10, optB88-vdW and RPBE are single points on those. optB88-vdW is close kin to rev-vdW-DF2, so their agreement shows little. RPBE has no dispersion, and can leave a molecule unbound on those structures, which acts as a false barrier to its landing, so its kinetics means little for bulky precursors.", "network": "The steps were listed by rule: the loss of each ligand, the scissions of small fragments, chosen transfers of H and of ligands, and the ways to volatile products. A step outside that list may be faster. A metal complex or silane that any of our cycles doses is taken only in the pose in which it lands, even where a step makes it on the face. Some have a form that is lower by 0.2 to about 2 eV, so such a step can be far too slow.", "rates": "Harmonic transition-state theory, on the adsorbates' own modes less a saddle's lowest, with those under 50 cm⁻¹ raised to that, and ideal gases with their full entropy. There's no tunnelling, and equivalent paths count once. Diffusion and a molecule's landing in its adsorbed state are assumed to have no barrier. An atom joins or leaves a solid, with no barrier, as a bare adatom. On a flat face a lone one usually lies well above the solid, so the last ligand may leave more easily at a real step or island. A metal atom can also do so with one of the face's O, as at a kink, and in a further run with one halogen. Either can give etching, which may or may not be real. Where DFT's layers of a compound film's own elements, or of Al or Zn, gather into islands, atoms also pass straight between those and the solids, which can speed etching as well as growth, though a step's values are a lone adatom's. Other atoms first have to leave theirs.", "simulation": "Our own mean-field rate equations, with 15 sites a nm² and nothing fitted to measurements, ran from the clean face for up to 100 cycles. Residues can go on building up for thousands, so even a growth that isn't marked as still changing may later fall, or stop. By-products never return, one with a metal, Si or B but no C or H leaves no faster than its vapour pressure in that functional allows (where it isn't also a reactant, and the calculated solids and 100 Pa of O2 can make it up; RPBE's is often many powers of ten above the others', and can give false etching), and the face keeps its structure. In a cycle, residues stay on top and block the face, and a solid that their chemical potentials favour is only noted. The precursor was also run by itself, on the steps that all its cycles on this face share, and once more with its metal's carbides, nitrides, oxides and phosphides free to grow and one atomic layer of the film within reach. Any carbon of its own can also become graphite, with no barrier, in a third such run, and in no other. In those three its own O, and its N except on a nitride, are crowded as its other fragments are. No other solid has a surface of its own, so the model can miss the growth of an oxide that ends a real window. The cycles ended sooner only where they repeated exactly, or were very slow to integrate. Any others are marked as still changing if their deposit varied by over 5% plus 0.005 atoms a nm² in the last 30, unless they swing. A swing's mean can depend on the time steps. The metal and each calculated compound of the film's two elements can grow, with no barrier to nucleation or to mixing, though a bare metal atom reaches a compound only through its pure solid, and one atomic layer of the earlier film can react in each cycle, or in the whole of a reactant's run by itself. Many windows rest on that depth. Si or B that nothing takes up stays adsorbed, so its dose limits itself by assumption. Bare foreign adatoms that are under 1e-20 a site name no solid, unless the face also holds islands of them, or bare carbon chains.", "crowding": "A fragment's binding weakens as in DFT's layers of it, or of one with the same two or more atoms other than H, and steeply beyond the densest, which a small cell can make too sharp for a large ligand. Any other, and NH3, is raised by the layer's spreading pressure times its van der Waals footprint, and if it's volatile by at most its binding. Any attraction in DFT's layers is left out, unless single atoms gather into islands. A gas with a calculated vapour pressure counts as volatile above 1e-4 Pa, a sharp switch that can itself start or stop the growth. Only this cycle's own layers lend their curves, so another cycle on this face may crowd the same fragment differently. A molecule that may lie on top of the layer takes almost no room, so one that evaporates slowly can pile up past a layer. A metal complex's saddle is raised as its reactants are, and any other by the mean of its two sides. There are no hydrogen bonds between unlike species, so NH3 and H2O are hindered too much. In 5678 of our rev-vdW-DF2 calculations of a fragment or a saddle in a layer of another, made after this rule was chosen, the mean rise was 0.52 eV, and 0.80 eV by this rule, whose mean error was 0.50 eV (77% of the rises' mean size). 40% of those layers were of O, CO, Cl or F, and 75% on pure metals. A full layer can jam, since a step's products need their whole size in it, which can give a false lack of growth. Growth can be very sensitive to those sizes: making one residue 7% smaller cut one cycle's a hundredfold, and giving fragments that differ only in H their own sizes, in place of one, moved some onsets by over 200 K, in several functionals alike. The model also assumes that H crowds only H, that bare metal atoms crowd only each other, that a co-reactant's own O, N, halogen, Si, B, Al or Zn species crowd only each other (but for O beside a halide or oxide precursor), and that all the rest crowd each other. In DFT's layers those groups do crowd each other. The assumption stands in for a real layer's defects and for reactions on top of it, so the groups' amounts can add up to more than a real face holds. One further run has a single group."}, "checks_against_measurements": ["This model missed our pass mark against published processes (70% of each outcome right, and temperatures within 50 K, better than guessing their median and 75% in order). So did an earlier version, whose cases guided its changes. It ran at its own doses, on flat faces, and is fitted to no case, but wasn't built blind to any. Growth counted, self-limited or not, at any temperature that the paper tried, unless one foreign solid stayed favoured. The figures are rev-vdW-DF2's. Its new cases are too few for a pass. Of 6 processes that grew the metal, it grew it in 3, but all of those are just old cases with one more dose. In 6 that grew an oxide or a nitride, it grew no metal, but nothing else either. For 7 precursors, its temperatures of decomposition were a mean 219 K from the published ones (42% of the absolute temperature; +162 K with its sign), or 120 K (23%; +40 K) if their carbon can become graphite, against 85 K for guessing their median. Many of the published ones are only upper bounds, and one is disputed. On the old cases, which are no test of the changes, it grew the metal in 19 of the 24 that did (RPBE in 4, and rev-vdW-DF2 in 2 if every adsorbate crowds every other), and wrongly in 3 of the 11 that didn't. It was off by 78 K (16%; +58 K) in 18 lowest reported temperatures of growth, against 47 K for guessing, and by 267 K (50%; +255 K) in 8 of decomposition, or 126 K (24%; +37 K) with graphite, against 86 K. Temperatures outside 50 to 650 °C count as those ends, and without graphite 9 of the 15 precursors didn't decompose below 650 °C. Most of the processes that grew the metal burn the ligands of Ru, Rh or Ir, and none confirms the model's growth from a chloride, or of a silicide or an aluminide.", "The model also missed our pass mark on published processes for Co, Cu, Ni, Pt, W and four nitrides, with no silicide or aluminide among them. They were listed beforehand, but the model was then changed after runs on closely related cycles, and a few weren't calculated. In rev-vdW-DF2 it grew the metal in 13 of 15 that did (7 if every adsorbate crowds every other, and 4 in RPBE), though two of those were only a Cu precursor's own decomposition. The count stayed at 13 until more of nitrogen's steps were added, which made it 14, but that came after these results had been seen, so the gain is no test. It grew the metal in just 2 of 12 more that had been set aside as poorer tests. It grew a conducting nitride in 2 of 10 that did, and only from 450 °C. Of 28 that gave an oxide, another nitride or nothing, it wrongly grew the conductor in 11 (4 with that crowding), and nothing in 14. With O₂ or O₃ as the only co-reactant, all 12 processes of Co, Cu, Ni and W really gave oxides, but it gave the metal in 7. It was off by a mean 122 K (23% of the absolute temperature; +89 K with its sign) in 11 lowest reported temperatures of growth, most of all on the nitrides, against 79 K for guessing their median. In 11 temperatures of decomposition, many only bounds and none on Cu or Ni, it was off by 264 K (51%; +264 K), or 135 K (26%; +84 K) with graphite, against 66 K. Those figures count as 650 °C the 2 that didn't grow below that, and the 7 that didn't decompose (1 with graphite).", "Against the tabulated enthalpies of 26 whole reactions of 12 precursors (halides, carbonyls and RuO₄), for each molecule of precursor, the mean absolute error was 1.57 eV (47% of the mean size) in rev-vdW-DF2, 1.59 (47%) in r²SCAN+rVV10, 1.94 (57%) in optB88-vdW and 1.76 (52%) in RPBE. Every one was too far uphill in every method, so the methods' spread doesn't show this error. VASP repeated three of them in all but RPBE, and was a further 0.05 to 0.36 eV uphill (2% to 13% of the error). In rev-vdW-DF2, 93 differences between them of over 0.3 eV (5.1 on average) were 15% off, and 95% had the right sign. So rev-vdW-DF2 missed our pass mark (0.5 eV and 15%). For 3 that burn two precursors' ligands, the mean absolute error was 5.53 eV (8.9% of the mean size) in rev-vdW-DF2, 4.46 (7.1%) in r²SCAN+rVV10, 5.67 (9.1%) in optB88-vdW and 4.88 (7.8%) in RPBE. So rev-vdW-DF2 missed our pass mark (the same).", "Against 15 barriers of small molecules on Ru, Rh, Ir and NiAl, derived from measurements (three are those of functionals that match molecular beams, one of them RPBE), the mean absolute error was 0.41 eV (46% of the mean size) in rev-vdW-DF2, 0.50 (55%) in r²SCAN+rVV10, 0.35 (39%) in optB88-vdW and 0.16 (18%) in RPBE. On average rev-vdW-DF2 put the 7 from the gas 0.56 eV (77%) too low, the 5 splittings on the surface 0.29 eV (31%) too low and the 3 recombinations 0.28 eV (22%) too high. In rev-vdW-DF2, 29 differences between them of over 0.2 eV (0.87 on average) were 58% off, and 86% had the right sign. So rev-vdW-DF2 missed our pass mark (0.2 eV and 25%, with differences under 50% off and 85% right in sign). RPBE met it. Trends between faces are barely tested. No measured case had a halogen, a precursor or a large ligand, or was on Mo or a silicide.", "Against 9 binding energies of H, O and small molecules on Ru, Rh and Ir, derived from measurements, the mean absolute error was 0.33 eV (29% of the mean size) in rev-vdW-DF2, 0.49 (43%) in r²SCAN+rVV10, 0.33 (29%) in optB88-vdW and 0.29 (25%) in RPBE. In rev-vdW-DF2, all of them were too strong. RPBE's error is mostly that of NH₃ and two alkanes, which it binds too weakly or not at all. In rev-vdW-DF2, 7 differences between them of over 0.2 eV (0.61 on average) were 25% off, and 100% had the right sign. So rev-vdW-DF2 missed our pass mark (0.2 eV and 25%, with differences under 50% off and 85% right in sign). Trends between faces are barely tested. No measured case had a halogen, a precursor or a large ligand, or was on Mo or a compound."], "this_network": {"fragments": 27, "steps": {"with a saddle": 35, "with no saddle on their lowest proposed path": 1, "dropped, since a fragment of theirs falls apart by itself": 1}, "layers": 7}, "how_steps_are_given": "Each functional's list is the reaction energy and the barrier (electronic, in eV), and log10 of the rate constant per second at 200, 300 and 400 °C. All are for the bare face, and count from reactants that lie apart, so crowding changes them. A rate is the constant times each reactant's coverage, and a landing's is for one site at its dose's pressure. The bonds and the prefactor are rev-vdW-DF2's, and the prefactor goes with the electronic barrier at 300 °C. The lists of fastest steps rank only scissions, chosen transfers and desorption, and not additions or most other reverse steps, which may be faster.", "cycle": {"simulation": "rev-vdW-DF2's at 425 °C", "outcome": "self-limited growth", "its last cycle's balance for each Zr atom, to two figures, without traces but with side reactions, which an endless supply of gas can make huge": "ZrCl4(g) + 2 Si2H6(g) → ZrSi2(s) + 2 SiCl2(g) + 6 H2(g)", "route": "One closed route along that cycle's net flows, for one unit of ZrSi2. Others run beside it, so its net reaction needn't be the balance.", "net": {"reaction": "ZrCl4(g) + 2 Si2H6(g) → ZrSi2(s) + 2 SiCl2(g) + 6 H2(g)", "electronic energy, and free energy at 200, 300 and 400 °C with each gas at 1 bar, in eV": {"rev-vdW-DF2": [2.45, -0.49, -1.04, -1.59], "r²SCAN+rVV10": [3.32, 0.38, -0.17, -0.72], "optB88-vdW": [2.89, -0.05, -0.59, -1.15], "RPBE": [3.2, 0.26, -0.29, -0.84]}, "agreement": "The functionals agree on the sign at 300 °C, where they differ by up to 0.87 eV, or 167% of its mean size."}, "doses": [{"dose": "ZrCl4", "sum": "ZrCl4(g) + 4 Si* → ZrSi2(s) + 2 SiCl2(g)", "steps": [{"step": "ZrCl4(g) → ZrCl4*", "rev-vdW-DF2": [-1.64, 0.0, 3.7, 3.7, 3.6], "r²SCAN+rVV10": [-1.64, 0.0, 3.7, 3.7, 3.6], "optB88-vdW": [-1.61, 0.0, 3.7, 3.7, 3.6], "RPBE": [0.02, 0.02, -1.9, -1.7, -1.4]}, {"step": "ZrCl4* → ZrCl3* + Cl*", "rev-vdW-DF2": [-0.67, 0.21, 11.1, 11.5, 11.8], "r²SCAN+rVV10": [-0.8, 0.05, 12.8, 12.9, 13.0], "optB88-vdW": [-0.62, 0.15, 11.8, 12.1, 12.3], "RPBE": [-0.74, 0.0, 13.0, 13.1, 13.1], "bonds_at_the_saddle": "Zr–Cl 3.19 Å", "log10_prefactor": 13.4}, {"step": "ZrCl3* → ZrCl2* + Cl*", "rev-vdW-DF2": [0.0, 0.9, 3.2, 4.9, 6.0], "r²SCAN+rVV10": [-0.05, 1.02, 1.9, 3.8, 5.1], "optB88-vdW": [0.07, 0.94, 2.7, 4.5, 5.7], "RPBE": [-0.04, 0.94, 2.7, 4.5, 5.7], "bonds_at_the_saddle": "Zr–Cl 3.36 Å", "log10_prefactor": 12.8}, {"step": "ZrCl2* → ZrCl* + Cl*", "rev-vdW-DF2": [0.06, 0.86, 3.7, 5.3, 6.4], "r²SCAN+rVV10": [0.02, 0.89, 3.4, 5.0, 6.2], "optB88-vdW": [0.09, 0.85, 3.8, 5.4, 6.5], "RPBE": [0.01, 0.6, 6.4, 7.5, 8.3], "bonds_at_the_saddle": "Zr–Cl 3.57 Å", "log10_prefactor": 12.8}, {"step": "ZrCl* → Zr* + Cl*", "rev-vdW-DF2": [0.65, 1.32, -1.9, 0.5, 2.3], "r²SCAN+rVV10": [0.66, 1.5, -3.7, -1.0, 1.0], "optB88-vdW": [0.72, 1.37, -2.4, 0.1, 1.9], "RPBE": [0.89, 1.64, -5.3, -2.2, -0.1], "bonds_at_the_saddle": "Zr–Cl 3.28 Å", "log10_prefactor": 12.2}, {"step": "Cl* + Si* → SiCl*", "times": "2", "rev-vdW-DF2": [0.39, 1.03, 1.8, 3.8, 5.1], "r²SCAN+rVV10": [0.43, 1.25, -0.5, 1.8, 3.4], "optB88-vdW": [0.43, 1.02, 1.9, 3.9, 5.2], "RPBE": [0.15, 1.08, 1.3, 3.3, 4.7], "bonds_at_the_saddle": "Si–Cl 2.58 Å", "log10_prefactor": 12.8}, {"step": "SiCl* + Cl* → SiCl2*", "times": "2", "rev-vdW-DF2": [0.87, 1.08, 0.9, 2.9, 4.4], "r²SCAN+rVV10": [0.89, 1.23, -0.6, 1.7, 3.3], "optB88-vdW": [0.77, 1.03, 1.4, 3.4, 4.7], "RPBE": [0.78, 1.08, 1.0, 3.0, 4.4], "bonds_at_the_saddle": "Si–Cl 2.30 Å", "log10_prefactor": 12.5}, {"step": "SiCl2* → SiCl2(g)", "times": "2", "rev-vdW-DF2": [2.33, 2.33, -7.0, -2.9, 0.0], "r²SCAN+rVV10": [2.73, 2.73, -11.3, -6.4, -3.0], "optB88-vdW": [2.27, 2.27, -6.4, -2.4, 0.4], "RPBE": [1.68, 1.68, -0.1, 2.8, 4.8], "log10_prefactor": 17.6}, {"step": "Zr* → Zr(s)", "reaction_energy_eV": {"rev-vdW-DF2": 0.42, "r²SCAN+rVV10": 0.54, "optB88-vdW": 0.37, "RPBE": 0.44}}, {"step": "1/2 Zr(s) + Si* → 1/2 ZrSi2(s)", "times": "2", "reaction_energy_eV": {"rev-vdW-DF2": -0.78, "r²SCAN+rVV10": -0.8, "optB88-vdW": -0.73, "RPBE": -0.72}}]}, {"dose": "Si2H6", "sum": "2 Si2H6(g) → 6 H2(g) + 4 Si*", "steps": [{"step": "Si2H6(g) → Si2H6*", "times": "2", "rev-vdW-DF2": [-0.55, 0.0, 5.0, 5.0, 4.9], "r²SCAN+rVV10": [-0.53, 0.0, 5.0, 5.0, 4.9], "optB88-vdW": [-0.52, 0.0, 5.0, 5.0, 4.9], "RPBE": [0.39, 0.39, -2.9, -2.0, -1.3]}, {"step": "Si2H6* → SiH3SiH2* + H*", "times": "2", "rev-vdW-DF2": [-1.4, 0.08, 12.1, 12.2, 12.2], "r²SCAN+rVV10": [-1.55, 0.1, 12.0, 12.0, 12.1], "optB88-vdW": [-1.3, 0.16, 11.3, 11.5, 11.6], "RPBE": [-1.33, 0.08, 12.1, 12.2, 12.2], "bonds_at_the_saddle": "Si–H 1.78 Å", "log10_prefactor": 12.9}, {"step": "SiH3SiH2* → SiH2* + SiH3*", "times": "2", "rev-vdW-DF2": [-0.72, 0.48, 7.9, 8.7, 9.3], "r²SCAN+rVV10": [-0.89, 0.5, 7.7, 8.6, 9.2], "optB88-vdW": [-0.66, 0.54, 7.3, 8.3, 9.0], "RPBE": [-0.7, 0.51, 7.6, 8.5, 9.2], "bonds_at_the_saddle": "Si–Si 2.69 Å", "log10_prefactor": 13.0}, {"step": "SiH3* → SiH2* + H*", "times": "2", "rev-vdW-DF2": [-0.27, 0.48, 8.3, 9.1, 9.6], "r²SCAN+rVV10": [-0.37, 0.5, 8.2, 9.0, 9.5], "optB88-vdW": [-0.17, 0.59, 7.2, 8.2, 8.8], "RPBE": [-0.21, 0.56, 7.5, 8.4, 9.1], "bonds_at_the_saddle": "Si–H 2.18 Å", "log10_prefactor": 13.3}, {"step": "SiH2* → SiH* + H*", "times": "4", "rev-vdW-DF2": [-0.47, 0.27, 10.9, 11.3, 11.6], "r²SCAN+rVV10": [-0.57, 0.28, 10.8, 11.3, 11.6], "optB88-vdW": [-0.46, 0.3, 10.6, 11.1, 11.4], "RPBE": [-0.48, 0.26, 11.0, 11.4, 11.7], "bonds_at_the_saddle": "Si–H 2.05 Å", "log10_prefactor": 13.7}, {"step": "SiH* → Si* + H*", "times": "4", "rev-vdW-DF2": [-0.23, 0.49, 8.5, 9.3, 9.8], "r²SCAN+rVV10": [-0.21, 0.64, 6.9, 7.9, 8.7], "optB88-vdW": [-0.22, 0.51, 8.2, 9.1, 9.7], "RPBE": [-0.18, 0.52, 8.1, 8.9, 9.6], "bonds_at_the_saddle": "Si–H 2.09 Å", "log10_prefactor": 13.6}, {"step": "2 H* → H2*", "times": "6", "rev-vdW-DF2": [0.97, 1.3, 0.1, 2.5, 4.1], "r²SCAN+rVV10": [1.15, 1.46, -1.6, 1.0, 2.9], "optB88-vdW": [0.96, 1.33, -0.2, 2.1, 3.8], "RPBE": [0.93, 1.29, 0.2, 2.5, 4.1], "bonds_at_the_saddle": "H–H 1.20 Å", "log10_prefactor": 13.8}, {"step": "H2* → H2(g)", "times": "6", "rev-vdW-DF2": [0.14, 0.14, 13.0, 13.1, 13.1], "r²SCAN+rVV10": [0.17, 0.17, 13.0, 13.1, 13.1], "optB88-vdW": [0.11, 0.11, 13.0, 13.1, 13.1], "RPBE": [-0.06, 0.0, 13.0, 13.1, 13.1], "log10_prefactor": 14.3}]}]}, "competing_reactions": {"fastest_steps_of_each_reactant_and_ligand": {"ZrCl4*": [{"step": "ZrCl4* → ZrCl3* + Cl*", "values": "as above"}, {"step": "ZrCl4* + Si* → ZrCl3* + SiCl*", "rev-vdW-DF2": [-0.28, 0.65, 5.7, 6.9, 7.8], "r²SCAN+rVV10": [-0.37, 0.71, 5.1, 6.4, 7.3], "optB88-vdW": [-0.19, 0.7, 5.2, 6.5, 7.4], "RPBE": [-0.59, 0.57, 6.5, 7.6, 8.3], "bonds_at_the_saddle": "Zr–Cl 2.66 Å, Cl–Si 2.55 Å", "log10_prefactor": 12.6}, {"step": "ZrCl4* → ZrCl4(g)", "rev-vdW-DF2": [1.64, 1.64, 0.9, 3.8, 5.8], "r²SCAN+rVV10": [1.64, 1.64, 1.0, 3.8, 5.8], "optB88-vdW": [1.61, 1.61, 1.2, 4.0, 6.0], "RPBE": [-0.02, 0.0, 13.0, 13.1, 13.1], "log10_prefactor": 18.2}], "Si2H6*": [{"step": "Si2H6* → SiH3SiH2* + H*", "values": "as above"}, {"step": "Si2H6* → Si2H6(g)", "rev-vdW-DF2": [0.55, 0.55, 10.9, 11.8, 12.4], "r²SCAN+rVV10": [0.53, 0.53, 11.0, 11.9, 12.5], "optB88-vdW": [0.52, 0.52, 11.2, 12.0, 12.5], "RPBE": [-0.39, 0.0, 13.0, 13.1, 13.1], "log10_prefactor": 16.6}, {"step": "Si2H6* → 2 SiH3*", "note": "Its top is the highest of several saddles.", "rev-vdW-DF2": [-1.85, 0.13, 11.3, 11.5, 11.7], "r²SCAN+rVV10": [-2.07, 0.12, 11.4, 11.6, 11.7], "optB88-vdW": [-1.8, 0.1, 11.5, 11.7, 11.9], "RPBE": [-1.82, 0.01, 12.5, 12.5, 12.5], "bonds_at_the_saddle": "Si–Si 2.37 Å", "log10_prefactor": 12.6}]}, "the_precursor_alone": {"about": "One dose and purge of the precursor on the clean face at 400 °C, in rev-vdW-DF2's simulation.", "gases_given_off_less_taken_up_per_nm2": {"ZrCl4(g)": -0.57}, "left_on_each_nm2": {"Si*": 4.4, "Cl*": 2.3}, "one_of_its_routes": "ZrSi2(s) + ZrCl4(g) → 2 ZrSi(s) + 4 Cl*", "steps": [{"step": "ZrCl4(g) → ZrCl4*", "values": "as above"}, {"step": "ZrCl4* → ZrCl3* + Cl*", "values": "as above"}, {"step": "ZrCl3* → ZrCl2* + Cl*", "values": "as above"}, {"step": "ZrCl2* → ZrCl* + Cl*", "values": "as above"}, {"step": "ZrCl* → Zr* + Cl*", "values": "as above"}, {"step": "Zr* → Zr(s)", "values": "as above"}, {"step": "ZrSi2(s) → ZrSi(s) + Si*", "times": "2", "reaction_energy_eV": {"rev-vdW-DF2": -0.1, "r²SCAN+rVV10": -0.19, "optB88-vdW": -0.13, "RPBE": -0.17}}, {"step": "1/2 Zr(s) + Si* → 1/2 ZrSi2(s)", "times": "2", "values": "as above"}]}, "by_thermodynamics": {"about": "Each reactant's most favourable overall reaction by itself or with the film, whatever its rate, among the calculated solids and this network's gases, by rev-vdW-DF2's free energy at 300 °C.", "ZrCl4": "none", "Si2H6": {"reaction": "Si2H6(g) → 2 Si(s) + 3 H2(g)", "electronic energy, and free energy at 200, 300 and 400 °C with each gas at 1 bar, in eV": {"rev-vdW-DF2": [-0.58, -1.56, -1.74, -1.92], "r²SCAN+rVV10": [-0.48, -1.46, -1.64, -1.82], "optB88-vdW": [-0.52, -1.49, -1.67, -1.86], "RPBE": [-0.12, -1.1, -1.28, -1.46]}, "agreement": "The functionals agree on the sign at 300 °C, where they differ by up to 0.46 eV, or 29% of its mean size."}}, "decomposition_in_the_gas": {"method": "Single points in Gaussian bases in our DFT code, on PBE0-D3(BJ) structures, for the single steps that a search with the learned potential OrbMol-v2 found likeliest. Saddles have transition-state theory's rates, and bonds that break without one a ceiling, from rejoining at every collision. The rates are for 10 Pa of the vapour in 100 Pa of N2, and are forward ones alone, so less is lost where the products rejoin. Surfaces, chains and routes of several steps aren't counted, and can be far faster. Against 5 measured rates of silanes' and aluminium alkyls' eliminations at high pressure, the rates were off by a mean factor of 18.1 in ωB97M-V, 19.8 in PBE0-D3(BJ) and 86.0 in r²SCAN-D4. As free-energy barriers, in ωB97M-V, 8 differences between them of over 0.2 eV (0.68 on average) were 29% off, and 100% had the right sign. So ωB97M-V missed our pass mark (tenfold, with differences under 50% off and 85% right in sign). No transition metal's rate was checked, nor the slowing at low pressure. These rates aren't in the simulation.", "ZrCl4": {"fastest_at_400_°C": "ZrCl4 → ZrCl3 + Cl", "log10 of a ceiling on the calculated channels' forward rate per second at 200, 300 and 400 °C": {"ωB97M-V": [-35.0, -26.0, -19.9], "PBE0-D3(BJ)": [-35.0, -26.1, -19.9], "r²SCAN-D4": [-35.9, -26.8, -20.5], "ωB97M(2)": [-35.0, -26.0, -19.9], "CCSD(T)": [-34.6, -25.7, -19.7]}}, "Si2H6": {"fastest_at_400_°C": "Si2H6 → SiH4 + SiH2", "doubts": ["Some of these results are doubtful; see the notes after them."], "log10 of the calculated channels' forward rate per second at 200, 300 and 400 °C": {"ωB97M-V": [-7.6, -3.8, -1.2], "PBE0-D3(BJ)": [-9.8, -5.4, -2.5], "r²SCAN-D4": [-9.9, -5.5, -2.6], "ωB97M(2)": [-8.0, -4.1, -1.5], "CCSD(T)": [-8.0, -4.1, -1.5]}, "notes_on_the_results": {"doubts": ["This molecule is one of the check's. At 327 °C and high pressure, ωB97M-V's rate for single molecules is 25 times too fast."]}}}}, "simulated_growth": {"about": "Simulated every 25 °C. Growth is the metal's atoms a nm² in the last cycle, and counts from 0.15. It's unlimited, as in chemical vapour deposition, if it's over 30 or if a dose of the precursor by itself still deposits over a quarter as much after 200 to 1,900 s of it, on the shared steps, which lack any traps or routes that this cycle's add. That deposit may then still be changing, by tenfold or more. What one reactant deposits otherwise is named at about that share, and etching is a net loss of the metal. Such rates assume an endless supply of gas. Self-limited growth needn't be saturated, since the cycle may clear the residues that stop a reactant by itself. A window is where growth is self-limited, the metal's share of the deposit is within 9 at.% of the film's, the precursor doesn't go on depositing with its residues, and no foreign solid is named. One is named only if it's favoured at the end of every dose (in unlimited growth, of the precursor's), among the elements and the incomplete set of compounds, nearly all binary, that were calculated. The face also has to hold over one atom a nm² of each of its foreign elements, even if only in whole ligands, so a solid may be favoured within a window too. Of several, the one that gains most for each of its atoms is named, though another may be more stable. All four functionals put every checked deposition from a halide, a carbonyl or RuO4 too far uphill, by about half of its enthalpy's mean size, so a lack of growth, or etching, may be false even where they agree.", "doubt": "Whether the film grows up to 400 °C in rev-vdW-DF2 is reversed if a metal atom can join or leave the film with one halogen, as at a kink.", "rev-vdW-DF2": {"outcomes": {"50 to 400 °C": "no growth of ZrSi2", "425 to 625 °C": "self-limited growth", "650 °C": "self-limited growth; a dose converts or removes nearly all of the main solid within reach, so the amounts may depend on that assumed depth"}, "°C": [100, 150, 200, 250, 300, 350, 400], "Zr in a cycle": [0, 0, 0, 0.007, 0.022, 0.052, 0.13], "Si in a cycle": [0, 0, 0, 0.014, 0.044, 0.1, 0.27], "Zr from the precursor alone": [0, 0, 0, 0.028, 0, 0, 0], "at_400_°C_where_the_cycles_give_no_growth": {"left_on_each_nm2": {"Si*": 16, "Cl*": 3.2}, "most_limiting_step": "SiCl2* → SiCl2(g), in the dose and purge of ZrCl4. Its barrier on the bare face is 2.33 eV. Made ten times faster both ways, it raises the growth a few cycles later from 0.13 to 0.5, the most of 9 tried that pile up no residue. Over the last 20 of 200 more cycles the mean growth is 0.5 with that haste, and 0.13 without."}}, "r²SCAN+rVV10": {"outcomes": {"50 to 500 °C": "no growth of ZrSi2", "525 to 650 °C": "self-limited growth"}, "°C": [100, 150, 200, 250, 300, 350, 400], "Zr in a cycle": [0, 0, 0, 0, 0, 0.0066, 0.011], "Si in a cycle": [0, 0, 0, 0, 0, 0.013, 0.022], "Zr from the precursor alone": [0, 0, 0, 0, 0.025, 0, 0], "at_400_°C_where_the_cycles_give_no_growth": {"left_on_each_nm2": {"Si*": 16, "Cl*": 3.2}, "most_limiting_step": "SiCl2* → SiCl2(g), in the dose and purge of ZrCl4. Its barrier on the bare face is 2.73 eV. Made ten times faster both ways, it raises the growth a few cycles later from 0.011 to 0.025, the most of 9 tried that pile up no residue. Over the last 20 of 200 more cycles the mean growth is 0.025 with that haste, and 0.011 without."}}, "optB88-vdW": {"°C": [100, 150, 200, 250, 300, 350, 400], "Zr in a cycle": [0, 0, 0, 0.0064, 0.024, 0.054, 0.17], "Si in a cycle": [0, 0, 0, 0.013, 0.049, 0.11, 0.34], "Zr from the precursor alone": [0, 0, 0, 0.025, 0.02, 0, 0], "at_375_°C_where_the_cycles_give_no_growth": {"left_on_each_nm2": {"Si*": 16, "Cl*": 2.5}, "most_limiting_step": "SiCl2* → SiCl2(g), in the dose and purge of ZrCl4. Its barrier on the bare face is 2.27 eV. Made ten times faster both ways, it raises the growth a few cycles later from 0.085 to 0.36, the most of 8 tried that pile up no residue. Over the last 20 of 200 more cycles the mean growth is 0.36 with that haste, and 0.085 without."}}, "RPBE": {"outcomes": {"50 to 625 °C": "no growth of ZrSi2", "650 °C": "self-limited growth, off the film's composition"}, "°C": [100, 150, 200, 250, 300, 350, 400], "Zr in a cycle": [0, 0, 0, 0, 0, 0, 0.009], "Si in a cycle": [0, 0, 0, 0, 0, 0.0094, 0.011], "Zr from the precursor alone": [0, 0, 0, 0, 0, 0, 0], "at_400_°C_where_the_cycles_give_no_growth": {"left_on_each_nm2": {"Si*": 6.6, "Cl*": 0.11}, "most_limiting_step": "SiCl2* → SiCl2(g), in the dose and purge of Si2H6. Its barrier on the bare face is 1.68 eV. Made ten times faster both ways, it raises the growth a few cycles later from 0.009 to 0.028, the most of 11 tried that pile up no residue. Over the last 20 of 200 more cycles the mean growth is 0.019 with that haste, and 0.009 without."}}, "rev-vdW-DF2, if every adsorbate crowds every other": {"50 to 500 °C": "no growth of ZrSi2", "525 to 650 °C": "self-limited growth"}}, "one_simulated_cycle": {"about": "Cycle 5 of rev-vdW-DF2's simulation at 425 °C, on each nm². Only the largest amounts are given.", "doses": [{"dose": "ZrCl4", "gases_given_off_less_taken_up": {"SiCl2(g)": 0.58, "ZrCl4(g)": -0.31}, "left_after_its_purge": {"Si*": 15, "Cl*": 3.2}, "change_in_solids": {"ZrSi2(s)": 0.31}}, {"dose": "Si2H6", "gases_given_off_less_taken_up": {"H2(g)": 1.8, "Si2H6(g)": -0.61, "SiCl2(g)": 0.03}, "left_after_its_purge": {"Si*": 16, "Cl*": 3.1}, "change_in_solids": {}}]}, "simulated_window_up_to_400_°C": {"rev-vdW-DF2": "none", "r²SCAN+rVV10": "none", "optB88-vdW": "400 °C", "RPBE": "none", "agreement": "The functionals disagree on whether there is one.", "rev-vdW-DF2, if every adsorbate crowds every other": "none", "rev-vdW-DF2, if a metal atom can join or leave the film with one halogen, as at a kink": "375 to 400 °C"}}